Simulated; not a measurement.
{"formula": "BaSi6ON8", "space_group": "Imm2", "property": "point defect", "of": {"defect": "N on O's site"}, "method": {"name": "HSE06 supercell at one k-point, with the atoms held where r²SCAN left them after a search in PBEsol, and corrected for its size", "program": "VASP 6.6.1, with our DFT code for the band gap and the permittivities, and pydefect 0.10.1 for the correction", "known_error": "This sort of defect wasn't checked systematically, but donors' levels deeper than 0.1 eV were 0.3 eV from measured ones on average, and anion vacancies' 0.5 eV."}, "notes": ["Charges from +1 to −1 were calculated, in a supercell of 64 atoms whose images lie 9.5 Å apart. There, at one mean-value k-point, away from Γ, VASP relaxed seven defect structures with PBEsol, and then, with r²SCAN, the best at each charge that the defect held. A relaxation stops, often at its first step in the second functional, once it is predicted to gain under 4 meV more in the first or 8 meV in the second, and that gain is counted. One that runs out of steps may have up to 50 meV left. The size correction (after Kumagai and Oba) uses a static permittivity of 11.3 to 11.9 by axis.", "Only the nearest neighbours are listed, so longer bonds may be left out.", "The remaining notes are on the crystal's structure and ground state.", "The gap in r²SCAN is typically 20 to 30% too narrow, by our tests."], "caution": "Some of these results are doubtful; see the notes after them.", "values": {"host_band_gap_eV": 5.62, "stable_charges": [0, -1], "transition_levels": [{"charges": "0/-1", "above_valence_band_eV": 1.44, "below_conduction_band_eV": 4.19}]}, "structure": {"cell": {"a": 8.12, "b": 9.717, "c": 4.841}, "sites": [["Ba", "2a", 0, 0, 0], ["Si", "4d", 0, 0.339, 0.4615], ["Si", "8e", 0.1959, 0.3406, 0.9653], ["O", "2b", 0, 0.5, 0.379], ["N", "4c", 0.2282, 0, 0.4356], ["N", "4d", 0, 0.3121, 0.8111], ["N", "8e", 0.1747, 0.2776, 0.3037]], "relaxed_in": "r²SCAN", "starting_structure": "a calculated one from the Materials Project"}, "ground_state": {"method": "r²SCAN", "program": "our DFT code", "energy_above_hull_meV_per_atom": 0, "magnetic_order": "none"}, "notes_on_the_results": {"notes": ["VASP then ran HSE06 on three of the defect's structures and on the perfect cell, with the atoms held. Those are the states that were stable in r²SCAN or might become so, and the hybrid hasn't tested any other charge. The valence-band top is the perfect cell's highest level, moved by r²SCAN's step from its k-point to the true top, and the gap of 5.6 eV is HSE06's by our DFT code.", "As the Fermi level rises through the gap, the defect's charge goes from 0 to −1. (0/−1) lies 1.44 eV above the valence-band top and 4.19 eV below the conduction-band bottom. No positive state was found to be stable in the gap (though +1 misses by under 0.01 eV).", "Counting from the valence-band top, the study from r²SCAN's energies, in the same gap, has (0/−1) at 1.60 eV.", "At a charge of −1, it has 2 Si at 1.62 Å, where O had 2 Si at 1.61 Å. At a charge of 0, with one unpaired electron and 70% of the atoms' spin on one N, it has 2 Si at 1.69 Å, where O had 2 Si at 1.61 Å.", "HSE06 often makes so wide a gap too narrow, by a few tenths of an eV or, in the widest, by over 2 eV, so levels may lie further from one edge or both than is given, and one just inside the true gap may be missed."]}, "run_times": {"this_property": ["Our DFT code, r²SCAN single point (16 atoms, 45 k-points): 7 s on 4 vCPUs (AMD EPYC).", "Our DFT code, HSE06 single point with band energies (16 atoms, 32 k-points, bands at 3 k-points): 35 s on 16 vCPUs (AMD EPYC).", "Our DFT code, r²SCAN single point with band energies (16 atoms, 108 k-points, bands at 4 k-points): 18 s on 4 vCPUs (AMD EPYC).", "Our DFT code, r²SCAN DFPT Γ-point phonons, permittivity and Born charges with their ground state (16 atoms, 45 k-points, further k-points of its own for the field's response): 31 s on 16 vCPUs (AMD EPYC).", "pydefect, finite-size charge corrections, 9 runs: 1 to 3 s each on 4 vCPUs, summing to 20 s.", "Its runs, timed or not, include those on the perfect crystal, and the semilocal search for the defect's structures."]}}